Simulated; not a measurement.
{"formula": "Fe3Ga", "space_group": "Fm-3m", "property": "relaxed structure and ground state", "method": {"name": "BEEF-vdW", "program": "VASP 6.6.1", "in_general": "The crystal is relaxed with density functional theory in VASP, a plane-wave PAW code, using BEEF-vdW, a nonlocal van der Waals functional that was trained on molecules, solids and surfaces, with spin. DFT starts from a learned potential's guess (PET-MAD or PET-OMat) where that lies near the starting structure, and from the starting structure too where the guess goes far. A few collinear magnetic orders are tried wherever a moment survives, and the relaxation keeps the starting symmetry unless such an order lowers it. All this is at 0 K, for perfectly ordered crystals, without zero-point energy, spin–orbit coupling or a Hubbard U. VASP gives the energies, forces and stresses, and our own optimiser moves the atoms and the cell, with the stress corrected for the finite cutoff.", "caveats": ["Fe–Ga crystals of this composition are usually body-centred cubic, and only partly ordered. This is their fully ordered form, in Fm-3m, with the same cubic axes."]}, "structure": {"cell": {"a": 5.815}, "sites": [["Fe", "4a", 0, 0, 0], ["Fe", "8c", 0.25, 0.25, 0.25], ["Ga", "4b", 0.5, 0.5, 0.5]], "relaxed_in": "BEEF-vdW", "starting_structure": "a calculated one from the Materials Project", "before_relaxation": {"space_group": "Fm-3m", "cell": {"a": 5.783}, "sites": [["Fe", "4a", 0, 0, 0], ["Fe", "8c", 0.25, 0.25, 0.25], ["Ga", "4b", 0.5, 0.5, 0.5]]}}, "values": {"volume_Å3_per_atom": 12.29, "density_g_per_cm3": 8.02, "formation_energy_eV_per_atom": -0.075, "band_gap_eV": 0.0, "magnetic_order": "ferromagnetic", "net_spin_moment_μB_per_formula_unit": 6.75, "largest_atomic_spin_moment_μB": 2.5}, "notes_on_the_results": {"notes": ["Relaxed Fe₃Ga: space group Fm-3m, 4 atoms in the primitive cell, 12.29 Å³ per atom, 8.02 g/cm³", "Neighbours: Fe1 has 8 Fe at 2.52 Å and 6 Ga at 2.91 Å. Fe2 has 10 Fe (4 at 2.52 and 6 at 2.91 Å) and 4 Ga at 2.52 Å. Ga has 14 Fe (8 at 2.52 and 6 at 2.91 Å).", "Formation energy: −0.075 eV per atom, from ferromagnetic bcc Fe (space group Im-3m) and α-Ga (space group Cmce).", "Magnetism: ferromagnetic, with a net moment of 6.75 μB per formula unit (μ₀M = 1.600 T). The moments within atomic spheres, whose radii are about 0.4 of each atom's shortest bond and so grow with it, are Fe1 2.50, Fe2 2.28, Ga −0.08 μB.", "This is the lowest state found from 14 collinear starts. On the structure relaxed from parallel spins, rougher runs with fewer k-points give the states these energies in meV per Fe, by the share of pairs that are opposed: parallel, 0; 1/4 of Fe1–Fe2 at 2.52 Å and 1/3 of Fe2–Fe2 at 2.90 Å, +77; 1/4 of Fe1–Fe2 at 2.52 Å and half of Fe2–Fe2 at 2.90 Å, +78; all of Fe1–Fe2 at 2.52 Å and none of Fe2–Fe2 at 2.90 Å, +323. With each relaxed and with the full k-points, the best other state of this shape lies 77 meV per Fe higher. One opposed order ends in a cell of another shape, which differs from this one by a strain of up to 12%, and lies 50 meV per Fe above this state. That isn't a coupling of the spins, and isn't counted as one. An order that turns over less often, as with two layers up and two down, or unevenly, as with one spin in four, lies closer to parallel spins, at +50 meV per Fe with the full k-points, but isn't counted as the best other state. The list leaves out further states, from +104 up.", "Band gap (BEEF-vdW): none, so it is a metal. The density of states at the Fermi level, averaged over about 0.1 eV, is 1.18 per eV per atom. Its spin polarisation is 60%, in favour of the minority spin."]}, "run_times": {"this_calculation": ["VASP, BEEF-vdW single point, 16 runs: from 25 s (4 atoms, 8×8×8 k-mesh, light settings) to 69 min (8 atoms, 256 k-points, spin-polarised, light settings) on 16 vCPUs, summing to 87 min.", "VASP, BEEF-vdW single point, 2 runs (16 atoms, spin-polarised): 3.8 min (128 k-points, light settings) and 7.0 min (240 k-points) on 32 vCPUs.", "The learned potential PET-OMat, finite-difference Hessian to precondition DFT's relaxation, 7 runs: from 7 s (4 atoms) to 14 s (8 atoms) on 4 vCPUs (AMD EPYC), summing to 78 s.", "VASP, BEEF-vdW relaxation, 4 runs (spin-polarised): from 2.1 min (4 atoms, 432 k-points, 3 steps) to 10 min (8 atoms, 192 k-points, 6 steps) on 16 vCPUs (Intel Xeon), summing to 22 min.", "VASP, BEEF-vdW relaxation, 3 runs (16 atoms, spin-polarised): from 8.8 min (108 k-points, 3 steps) to 40 min (108 k-points, 14 steps) on 32 vCPUs, summing to 78 min.", "VASP, BEEF-vdW single point with band energies (4 atoms, 13×13×13 k-mesh, bands at 96 k-points, spin-polarised): 2.7 min on 16 vCPUs (AMD EPYC).", "Together these used 77 vCPU-hours."]}}